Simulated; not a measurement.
{"material": "amorphous Sb₃₆Ge₂₄Te₄₀", "family": "selector and phase-change alloys", "design": {"base": "Ge", "second": "Te", "second_percent": 40, "third": "Sb", "third_percent": 36, "fourth": null, "fourth_percent": 0}, "nominal_atomic_percent": {"Ge": 24.0, "Sb": 36.0, "Te": 40.0}, "method": "One cell of this glass, which learned potentials quenched from the melt and DFT then relaxed. One cell's values scatter about the glass's. The melts were cooled under a load, which was chosen to bring six trial glasses near their measured densities. So fast a quench leaves more disorder than a real glass has, and the composition may really crystallise or unmix. VASP then calculated the cells in r²SCAN+rVV10 at one k-point, without spin. A cell counts as relaxed if no force is over 0.15 eV/Å. A learned potential proposes how the ions follow a strain or a field, and directions in which it slides are pinned. That can leave one cell's modulus a fifth too high. The moduli are Voigt's averages, an upper bound. Neighbours are counted within 0.4 Å of the sum of their covalent radii but not across four-membered rings, and their means are over the atoms. The mean bond length averages each kind of bond's median. The formation energy is from the elements' crystals and molecules, whose runs had their own cutoff and k-meshes, with no correction. The electrons' responses are plain r²SCAN's. The spectrum is of independent electrons on a finer mesh, with the empty bands raised by HSE06's shift. Tauc's line is fitted where α is 100,000 to 400,000 per cm. The index is at 1550 nm, from that spectrum alone. The index leaves out the defects' absorption, below the Tauc gap or under 0.25 eV in r²SCAN. A nearly gapless cell's index can be a fifth from the others'.", "check_against_measurements": {"summary": "Against measurements on chalcogenide films and glasses, this method's mean error, and its root-mean-square error in a change, were: density 3% low and 4% (32 cases, and 1 with no value); Young's modulus 14% low and 20% (32 cases); index 7% high and 11% (18 cases); dielectric constant κ 4% high and 24% (8 cases, and 2 with no value); Tauc gap 22% low and 29% (27 cases). Over amorphous materials of all sorts, they were 1% high and 2% for 50 bond lengths, and 1% high and 13% for 53 coordination numbers. Between like materials the Tauc gap did no better than predicting no change. There were too few cases to judge dielectric constant κ. No formation energy or thermal conductivity was compared.", "properties": {"density": {"bar": "met", "least_change_taken_as_resolved": "10%"}, "Young's modulus": {"bar": "missed, with an error in a change of 20%, against a bar of 13% and 44% for predicting no change", "least_change_taken_as_resolved": "22%"}, "refractive index": {"bar": "missed, with an error in a change of 11%, against a bar of 3.5% and 22% for predicting no change", "least_change_taken_as_resolved": "13%"}, "mean bond length": {"bar": "missed, with an error in a change of 2.7% among films, against a bar of 2% and 22% for predicting no change", "least_change_taken_as_resolved": "4%"}, "mean coordination number": {"bar": "missed, with an error in a change of 13% (15% among films), against a bar of 10% and 69% for predicting no change", "least_change_taken_as_resolved": "17%"}}, "failed": {"Tauc gap, between like materials": "an error in a change of 29%, against a bar of 9% and 24% for predicting no change"}}, "atoms_in_the_cell": {"Ge": 24, "Sb": 36, "Te": 40}, "density_g_per_cm3": 5.787, "youngs_modulus_gpa": 30.119, "mean_coordination": 2.98, "mean_bond_length_angstrom": 2.793, "formation_energy_ev_per_atom": 0.071, "bulk_modulus_gpa": 23.595, "shear_modulus_gpa": 11.699, "failures": [], "structure_from_the_learned_potential": {"cubic_cell_side_angstrom": 14.663, "positions_angstrom": {"Ge": [[12.894, 5.443, 13.93], [5.446, 0.28, 14.314], [2.867, 3.089, 8.463], [8.002, 0.172, 11.463], [12.797, 8.654, 9.577], [0.99, 4.601, 9.083], [5.577, 7.217, 10.917], [6.497, 10.531, 3.914], [2.235, 1.403, 6.745], [13.594, 10.669, 2.101], [11.635, 10.734, 8.89], [3.588, 9.822, 1.234], [5.005, 2.66, 3.175], [0.368, 9.514, 9.959], [1.219, 14.067, 7.841], [5.724, 9.287, 12.33], [6.85, 2.697, 8.415], [12.625, 3.047, 11.314], [2.572, 9.928, 3.452], [5.609, 4.747, 14.314], [2.34, 8.636, 11.079], [11.212, 3.208, 1.784], [11.665, 2.698, 7.626], [3.581, 10.54, 11.966]], "Sb": [[2.023, 6.884, 13.075], [5.627, 6.957, 3.783], [12.24, 10.608, 12.83], [2.072, 7.284, 6.081], [4.427, 7.243, 1.105], [4.078, 12.425, 10.039], [1.901, 6.06, 2.109], [12.76, 14.021, 10.279], [0.871, 2.751, 4.864], [3.628, 14.102, 3.264], [8.508, 13.731, 8.694], [10.309, 11.645, 4.848], [9.111, 7.912, 10.996], [8.715, 2.278, 0.317], [12.53, 0.333, 1.984], [12.486, 7.447, 7.249], [7.426, 6.443, 9.126], [10.613, 12.189, 10.885], [6.981, 8.811, 0.018], [1.361, 3.11, 12.817], [7.805, 10.464, 11.119], [14.527, 5.345, 11.702], [8.627, 12.914, 0.548], [10.622, 5.557, 4.806], [1.457, 1.204, 2.528], [0.636, 8.156, 3.723], [9.54, 10.36, 14.165], [12.578, 6.983, 1.471], [2.1, 11.236, 14.148], [11.871, 7.882, 11.902], [1.846, 14.202, 10.476], [13.267, 12.628, 7.674], [3.335, 1.975, 10.853], [7.311, 11.147, 8.206], [3.069, 12.196, 7.21], [7.914, 4.86, 5.567]], "Te": [[8.086, 4.023, 10.336], [1.552, 12.24, 3.969], [13.622, 12.87, 0.544], [8.072, 8.484, 3.615], [6.568, 12.965, 12.904], [10.155, 0.153, 13.748], [8.477, 2.224, 6.416], [14.038, 0.167, 4.427], [10.779, 4.114, 13.096], [10.828, 13.785, 6.705], [13.772, 4.077, 1.444], [6.49, 2.265, 12.9], [10.056, 5.762, 1.927], [8.206, 6.599, 13.35], [14.204, 2.397, 8.829], [7.067, 4.428, 2.854], [14.617, 11.705, 11.317], [13.08, 11.008, 4.788], [4.327, 5.131, 11.942], [4.472, 9.438, 5.229], [10.126, 13.934, 3.015], [11.474, 2.925, 4.476], [0.232, 8.841, 14.346], [6.699, 0.642, 1.966], [3.103, 4.931, 4.453], [10.863, 5.324, 8.197], [9.705, 9.668, 7.426], [4.992, 4.36, 7.587], [3.801, 7.862, 9.111], [14.596, 5.552, 6.756], [0.98, 10.047, 7.485], [5.865, 0.445, 9.376], [5.651, 11.404, 1.583], [10.752, 1.537, 10.012], [7.244, 12.583, 5.232], [2.966, 14.29, 14.358], [3.624, 3.283, 0.946], [4.436, 0.208, 5.912], [11.038, 9.679, 1.863], [13.906, 1.274, 12.879]]}}, "structure_relaxed_by_dft": {"cubic_cell_side_angstrom": 14.771, "positions_angstrom": {"Ge": [[12.928, 5.556, 14.034], [5.502, 0.206, 14.415], [2.913, 3.156, 8.53], [8.015, 14.748, 11.283], [12.885, 8.696, 9.642], [1.041, 4.661, 9.229], [5.685, 7.186, 11.044], [6.525, 10.762, 3.917], [2.233, 1.516, 6.732], [13.638, 10.705, 2.113], [11.743, 10.78, 8.899], [3.592, 9.853, 1.276], [4.867, 2.899, 3.291], [0.412, 9.456, 9.954], [1.165, 14.282, 7.716], [5.771, 9.297, 12.404], [6.895, 2.625, 8.515], [12.708, 3.018, 11.428], [2.608, 10.084, 3.505], [5.758, 4.592, 14.346], [2.42, 8.603, 11.087], [11.246, 3.271, 1.822], [11.886, 2.653, 7.711], [3.628, 10.56, 11.982]], "Sb": [[2.126, 6.852, 13.111], [5.682, 7.083, 3.894], [12.357, 10.776, 12.901], [2.025, 7.652, 6.26], [4.45, 7.318, 1.216], [4.065, 12.492, 10.02], [1.905, 6.21, 2.252], [12.954, 14.024, 10.368], [0.841, 2.868, 4.837], [3.648, 14.302, 3.062], [8.229, 13.678, 8.676], [10.378, 11.879, 4.946], [9.275, 7.926, 11.192], [8.789, 2.313, 0.182], [12.539, 0.335, 1.889], [12.528, 7.436, 7.315], [7.602, 6.421, 9.289], [10.752, 12.189, 10.936], [7.054, 8.962, 0.047], [1.35, 3.079, 12.926], [7.884, 10.472, 11.233], [14.741, 5.365, 11.758], [8.61, 13.053, 0.633], [10.663, 5.58, 4.894], [1.403, 1.311, 2.512], [0.63, 8.337, 3.824], [9.622, 10.486, 14.368], [12.642, 7.004, 1.608], [2.054, 11.097, 14.172], [12.092, 8.0, 12.067], [1.819, 14.318, 10.372], [13.397, 12.718, 7.73], [3.277, 1.95, 10.907], [7.241, 10.954, 8.445], [3.159, 12.536, 7.022], [7.948, 4.827, 5.697]], "Te": [[8.241, 3.941, 10.407], [1.626, 12.428, 4.011], [13.834, 12.958, 0.634], [8.066, 8.652, 3.582], [6.687, 13.009, 12.994], [10.264, 0.111, 13.949], [8.515, 2.181, 6.462], [14.15, 0.198, 4.315], [10.809, 4.095, 13.192], [11.017, 13.938, 6.837], [13.817, 4.15, 1.445], [6.474, 2.237, 13.024], [10.093, 5.822, 2.001], [8.243, 6.688, 13.533], [14.384, 2.436, 8.897], [7.086, 4.475, 3.003], [0.014, 11.627, 11.376], [13.194, 11.222, 4.737], [4.441, 5.103, 12.006], [4.54, 9.591, 5.264], [10.178, 14.112, 3.053], [11.517, 2.95, 4.528], [0.164, 8.739, 14.371], [6.678, 0.709, 1.95], [3.054, 4.976, 4.56], [10.958, 5.273, 8.213], [9.731, 9.818, 7.442], [5.112, 4.395, 7.705], [3.939, 7.807, 9.149], [0.016, 5.758, 6.952], [0.988, 10.204, 7.505], [5.809, 0.311, 9.502], [5.563, 11.56, 1.597], [10.924, 1.431, 10.058], [7.32, 12.809, 5.203], [3.023, 14.193, 14.54], [3.66, 3.487, 0.963], [4.446, 0.293, 5.84], [11.079, 9.686, 1.896], [14.006, 1.28, 13.031]]}}, "run_times": ["melt and quench on a learned NEP in LAMMPS, and an anneal on PET-MAD-S 1.6, 6 runs (100 atoms): 1,384 to 1,817 s each on 4 vCPUs (AMD EPYC).", "r²SCAN+rVV10 relaxation in VASP, 6 runs (100 atoms): 743 to 1,657 s each on 16 vCPUs (AMD EPYC, Intel Xeon).", "r²SCAN response to a field in VASP, with no result, 3 runs: 110 to 3,873 s each on 16 vCPUs (AMD EPYC, Intel Xeon).", "r²SCAN+rVV10 elastic constants in VASP, 6 runs (100 atoms): 974 to 1,544 s each on 16 vCPUs (AMD EPYC, Intel Xeon).", "HSE06 levels in VASP, 4 runs (100 atoms): 202 to 241 s each on 16 vCPUs (AMD EPYC).", "r²SCAN optical spectrum in VASP, 4 runs (100 atoms): 535 to 973 s each on 16 vCPUs (AMD EPYC).", "r²SCAN response to a field in VASP (100 atoms): 7,754 s on 16 vCPUs (AMD EPYC).", "r²SCAN+rVV10 force constants in VASP (100 atoms): 814 s on 16 vCPUs (AMD EPYC)."]}